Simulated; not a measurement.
{"formula": "Th2Al2Se", "space_group": "R-3m", "property": "optical response and colour of a metal", "method": {"name": "r²SCAN+rVV10", "program": "dft", "known_error": "In our tests on 21 metals, its reflectance near 633 nm missed the measured one by 4 percentage points in the median, but by 19 to 28 in copper, TiN and AuAl₂, and in an earlier test by 38 in VN."}, "notes": ["The spectrum is that of independent particles, without local fields or spin–orbit coupling. The free electrons' damping isn't calculated, but taken as 0.1 eV. The transitions between bands are smeared by 0.1 eV, and their lifetimes, which would smooth peaks and dips, are left out.", "A reflectance is a flat surface's at normal incidence, and the colour is that of its mirror reflection in daylight. They and ε are means over polarisations. The film is free-standing and has that mean ε, and the sunlight is AM1.5G. The sphere is far smaller than the wavelength, and a value for a range is a mean over photon energy. The dip is the lowest clear local minimum from 390 to 750 nm, and its place is only rough.", "The lowest plasmon is taken as the first energy at which ε₁ rises through zero with an ε₂ under 2, or under 5 if that zero is sharp. The strongest peak of energy loss can lie far higher. Over 8 eV ε₁ often grazes zero, so the plasmon can be many eV wide, and another zero could have counted. Its energy hasn't been tested against measurement."], "structure": {"cell": {"a": 4.278, "c": 23.446}, "sites": [["Th", "6c", 0, 0, 0.4117], ["Al", "6c", 0, 0, 0.1695], ["Se", "3a", 0, 0, 0]], "relaxed_in": "r²SCAN+rVV10", "starting_structure": "a guess, made by putting other elements into another crystal's structure, and relaxing or resizing it with learned potentials"}, "values": {"unscreened_plasma_energy_of_free_electrons_eV": 3.57, "least_unscreened_plasma_energy_over_polarisations_eV": 2.99, "polarisation_of_plasmon_and_onset": "across c", "lowest_plasmon_eV": 14.16, "interband_onset_eV": null, "reflectance_percent": {"450 nm": 49, "550 nm": 47, "633 nm": 51, "650 nm": 53}, "permittivity_at_633_nm": {"ε1": -2.3, "ε2": 14}, "dip_in_reflectance": {"wavelength_nm": 500, "reflectance_percent": 44}, "interband_ε2": {"0.5 eV": 48, "0.75 eV": 27, "1 eV": 29, "1.25 eV": 28, "1.5 eV": 23, "2 eV": 14, "3 eV": 9.9, "5 eV": 11}, "plasmonic_quality_−ε1/ε2_at_633_nm": 0.17, "colour_CIELAB": {"L*": 74, "a*": 4, "b*": 0, "C*": 4}, "sunlight_absorbed_by_an_opaque_piece_percent": 45, "daylight_through_a_10_nm_film_percent": 34, "width_of_hyperbolic_range_eV": 0.0, "absorption_of_a_small_sphere_in_water_um2_per_um3": {"400 to 700 nm": 20, "700 to 1350 nm": 6.0}, "mean_interband_ε2_from_800_to_2500_nm": 29}, "ground_state": {"method": "r²SCAN+rVV10", "program": "dft", "energy_above_hull_meV_per_atom": 0, "magnetic_order": "none"}, "notes_on_the_results": {"notes": ["The free electrons' plasma energy is 3.57 eV (3.8 across c and 3.0 along c). The plasmon is given for light polarised across c, where the crystal conducts best. That polarisation's ε₁ first rises through zero at 2.44 eV, but with an ε₂ of 11 that is too damped to count as a plasmon. The lowest zero that is sharp, or has little loss, is the plasmon at 14.16 eV.", "Up to 8 eV, the mean ε₂ of the transitions between bands has a local peak of 11 at 5.1 eV. For light polarised across c, the ε₂ of the transitions between bands is already over 1 at 0.3 eV, the lowest energy that is looked at, so no onset is given. A clear window, in which it stays under 1 just above the plasmon, is looked for only where the plasmon lies under 5 eV.", "At 633 nm, depending on the polarisation, it reflects 54% across c and 46% along c, a contrast of 8 points.", "Between 0.5 and 5 eV, a small sphere of it in water absorbs with its most prominent peak at 3.40 eV, where its cross-section for each volume is 44 μm² per μm³ and ε is −1.4 + 6.6i for the polarisation that absorbs most. The sphere's plasmon needs ε₁ near −3.5 and a small ε₂.", "From 0.55 eV to 1.24 eV, ε₁ is negative for one polarisation and positive for another, and that is the widest of several such stretches. But to count as hyperbolic it has to be larger in size than ε₂ in both, and no such range is 0.05 eV wide. Within that stretch it comes nearest at 0.80 eV, where ε is −20 + 29i across c and 18 + 30i along c."]}, "run_times": {"this_property": ["r²SCAN+rVV10 single point with independent-particle optics (5 atoms, 500 k-points, 83 bands, k·p interpolation between the k-points): 55 s on 4 vCPUs (Intel Xeon)."]}}